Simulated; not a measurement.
{"formula": "BaMgSiO4", "space_group": "P6_3", "property": "Seebeck coefficient against doping and temperature", "of": {"carriers": "electrons"}, "method": {"name": "Boltzmann equation at a constant relaxation time, on HSE06's bands with spin–orbit coupling, as our own script fitted them to its levels and r²SCAN's", "program": "The DFT code and BoltzTraP2 26.3.1", "known_error": "In our only tests with gaps over 1 eV in r²SCAN, on three oxides and TiCoSb, whose gaps reach 2.2 eV, it fell short of all 14 measured coefficients, typically by a third. Our checks add no k-points between the lines that a note describes, so a value can occasionally be off by several times what they show, above all where many bands cross near an edge, as in a supercell."}, "notes": ["Each mass is that of one parabolic band with as many electrons and the same conductivity or Seebeck coefficient.", "The values without an axis are for grains of all orientations side by side.", "While one sign of carrier conducts, the coefficient depends on how the relaxation time changes with energy, and not on its length. The second set of values has scattering in proportion to the density of states, which in doped crystals missed measurements by more, nearly always falling short, and sometimes had the wrong sign.", "The highest power factor is sought among the dopings of 10¹⁷ to 10²¹ per cm³ that give the coefficient the carriers' own sign, and leave the Fermi level within 0.5 eV of the gap.", "Doping only moves the Fermi level in the static crystal's bands, which is crude at 10²¹ per cm³. Phonon drag and polarons are left out, and whether the crystal can be so doped or so heated isn't calculated.", "The remaining notes are on the crystal's structure and ground state.", "The gap in r²SCAN is typically 20 to 30% too narrow, by our tests."], "caution": "Some of these results are doubtful; see the notes after them.", "values": {"net_doping_per_cm3": [1e+18, 1e+19, 1e+20, 1e+21], "seebeck_coefficient_microvolt_per_K": {"300 K": [-392, -204, -70, null], "600 K": [-490, -295, -125, null], "900 K": [-545, -348, -165, null]}, "seebeck_coefficient_with_scattering_by_density_of_states_microvolt_per_K": {"300 K": [-339, -157, -48, null], "600 K": [-438, -246, -93, null], "900 K": [-495, -300, -127, null]}, "seebeck_coefficient_by_axis_microvolt_per_K": {"a": {"300 K": [-390, -203, -72, null], "600 K": [-491, -296, -128, null], "900 K": [-548, -351, -168, null]}, "c": {"300 K": [-396, -208, -66, null], "600 K": [-488, -293, -119, null], "900 K": [-539, -342, -158, null]}}, "conductivity_over_relaxation_time_1e18_per_ohm_m_s": {"300 K": [0.059, 0.58, 5.5, null], "600 K": [0.056, 0.56, 5.5, null], "900 K": [0.056, 0.56, 5.5, null]}, "conductivity_over_relaxation_time_by_axis_1e18_per_ohm_m_s": {"a": {"300 K": [0.06, 0.59, 5.6, null], "600 K": [0.057, 0.57, 5.7, null], "900 K": [0.057, 0.57, 5.7, null]}, "c": {"300 K": [0.056, 0.56, 5.3, null], "600 K": [0.054, 0.54, 5.2, null], "900 K": [0.053, 0.53, 5.1, null]}}, "fermi_level_above_the_conduction_band_bottom_eV": {"300 K": [-0.05, 0.02, 0.16, null], "600 K": [-0.16, -0.04, 0.14, null], "900 K": [-0.29, -0.11, 0.12, null]}, "conductivity_mass_in_electron_masses": {"300 K": [0.48, 0.49, 0.51, null], "600 K": [0.5, 0.5, 0.51, null], "900 K": [0.51, 0.51, 0.51, null]}, "seebeck_mass_in_electron_masses": {"300 K": [0.45, 0.46, 0.52, null], "600 K": [0.49, 0.49, 0.51, null], "900 K": [0.5, 0.5, 0.5, null]}, "highest_power_factor_over_relaxation_time_1e10_W_per_m_K2_s": {"300 K": 2.8, "600 K": 8.6, "900 K": 15}, "doping_at_that_power_factor_per_cm3": {"300 K": 4e+19, "600 K": 1e+20, "900 K": 1e+20}, "seebeck_coefficient_at_that_power_factor_microvolt_per_K": {"300 K": -111, "600 K": -123, "900 K": -138}, "gap_of_these_bands_eV": 5.9}, "structure": {"cell": {"a": 9.128, "c": 8.757}, "sites": [["Ba", "2a", 0, 0, 0], ["Ba", "2b", "1/3", "2/3", 0.0172], ["Ba", "2b", "1/3", "2/3", 0.5247], ["Mg", "6c", 0.0124, 0.3317, 0.2132], ["Si", "6c", 0.0116, 0.3398, 0.8179], ["O", "6c", 0.0619, 0.3498, 0.9982], ["O", "6c", 0.0908, 0.236, 0.7326], ["O", "6c", 0.0939, 0.5343, 0.7568], ["O", "6c", 0.194, 0.7632, 0.3005]], "relaxed_in": "r²SCAN", "starting_structure": "a calculated one from the Materials Project"}, "ground_state": {"method": "r²SCAN", "program": "dft", "energy_above_hull_meV_per_atom": 22, "magnetic_order": "none"}, "notes_on_the_results": {"notes": ["The bands are r²SCAN's, corrected by a fit to HSE06's own levels at 20 k-points. Near the edges the fit misses a point that is left out of it by about 1 meV, on average.", "The bands have a gap of 5.90 eV, against a gap of 4.85 eV in r²SCAN with spin–orbit coupling.", "Within 0.3 eV of their bottom, the conduction bands have minima at Γ (one valley).", "The sums count the calculated bands' states within 1.2 eV of the band edges, with BoltzTraP2's limit on the Fermi function's argument (fd._FD_XMAX) set to 60. For the second set, our script finds the mean squared velocity at each energy in bins of 0.005 meV, on up to eight randomly shifted k-meshes.", "BoltzTraP2 interpolated the bands from 55 k-points that symmetry leaves distinct, and misses further points near the edges by about 2 meV. The crystal's lattice planes lie up to 8.8 Å apart, so each k-point near a band edge was put on a line of 20 across the zone, at right angles to those planes. As a check, the sums were repeated with lines of half as many, and with a Fourier series that is smoother from one line to the next, each time with other random shifts. That changes the given tables of Seebeck coefficients and conductivities by 4% or less, with a coefficient's size taken as at least 86 μV/K and at most 500.", "A null Seebeck coefficient at one doping is where the Fermi level would lie over 0.5 eV beyond the gap, which wasn't calculated."]}, "run_times": {"this_property": ["r²SCAN+SOC single point with band energies, 3 runs (42 atoms, 3×3×3 k-mesh): from 29 s (bands at 4 k-points) to 99 s (bands at 38 k-points) on 16 vCPUs (AMD EPYC), summing to 3.0 min.", "Gaussian-process model of a hybrid's correction to the bands, 2 runs: 1 s each on 4 vCPUs (Intel Xeon).", "HSE06+SOC single point with band energies, 3 runs (42 atoms, 2×2×2 k-mesh, light settings): from 3.5 min to 6.0 min (both of those: bands at 5 k-points) on 32 vCPUs (AMD EPYC), summing to 15 min.", "r²SCAN+SOC single point with band energies (42 atoms, 3×3×3 k-mesh, bands at 43 k-points): 5.5 min on 16 vCPUs (Intel Xeon).", "BoltzTraP2, band interpolation and Boltzmann transport, 3 runs (42 atoms, 54 bands): from 51 s (30 irreducible k-points) to 69 s (55 irreducible k-points) on 4 vCPUs (Intel Xeon), summing to 2.9 min.", "BoltzTraP2, band interpolation and search for valleys (42 atoms, 54 bands, 18 irreducible k-points): 4 s on 4 vCPUs (Intel Xeon).", "Together these used 10 vCPU-hours."]}}